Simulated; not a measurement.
{"formula": "Y2CuAuGe2", "space_group": "P3m1", "property": "Bader charges", "method": {"name": "r²SCAN, with Bader's analysis of the density", "program": "our DFT code", "known_error": "In our tests on over 100 crystals, our DFT code's and VASP's mean charges of an element differed by 0.01 e in the median, and by about 0.3 e at most, in perchlorates, where our DFT code's match a calculation with all the electrons."}, "notes": ["Sites are numbered by element in the order of the structure's list, and are given only where an element's atoms differ by 0.05 e or more.", "A Bader charge is not an oxidation state: in a salt it's usually smaller, and in an alloy it also counts how the atoms share the space.", "Our own script averages the atoms' charges, and gives any maximum of the density on a bond between two like atoms of a non-metal or metalloid to those atoms.", "Electrons between the atoms, as in an electride, count as an atom's unless the density has a maximum there.", "The values leave out spin–orbit coupling."], "structure": {"cell": {"a": 4.34, "c": 7.337}, "sites": [["Y", "1a", 0, 0, 0], ["Y", "1a", 0, 0, 0.4919], ["Cu", "1b", "1/3", "2/3", 0.2106], ["Au", "1c", "2/3", "1/3", 0.7117], ["Ge", "1b", "1/3", "2/3", 0.7897], ["Ge", "1c", "2/3", "1/3", 0.2703]], "relaxed_in": "r²SCAN", "starting_structure": "a calculated one from the Open Quantum Materials Database"}, "values": {"mean_charges_e": {"Y": 1.74, "Cu": -0.48, "Au": -1.26, "Ge": -0.87}, "charges_of_unlike_sites_e": {"Y1": 1.71, "Y2": 1.76, "Ge1": -0.58, "Ge2": -1.15}, "mean_basin_volumes_Å3": {"Y": 15.3, "Cu": 17.6, "Au": 25.5, "Ge": 22.9}}, "ground_state": {"method": "r²SCAN", "program": "our DFT code", "energy_above_hull_meV_per_atom": 17, "magnetic_order": "none"}, "run_times": {"this_property": ["Our DFT code, r²SCAN single point with Bader charges (6 atoms, 972 k-points): 34 s on 4 vCPUs (AMD EPYC)."]}}